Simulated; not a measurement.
{"formula": "Ta5Ga2As", "space_group": "Fmmm", "property": "orbital make-up of the electronic states", "method": {"name": "r²SCAN, with Löwdin's projections of the states", "program": "our DFT code", "known_error": "In our tests on 61 crystals, our DFT code and VASP agreed within 0.05 eV on a centre and 1 point on a share nine times in ten, but another choice of orbitals often changes a share by 10 to 60% of itself, and typically moves a centre by 0.1 eV, or by 0.3 for an early metal's d and 0.7 for a metal's p."}, "notes": ["Our DFT code projects the states on free atoms' orbitals, made orthogonal by Löwdin's method, and our own script averages over energy, so counts and shares are approximate.", "A shell's centre is the mean energy of the middle 80% of its filled states, over all its element's atoms, and its marks are the means around their 10% and 90% points. Its count includes its share of the bonds, so a formally empty shell has one too.", "Energies are from the Fermi level, and states are counted down to −17 eV. A shell may have gaps between its marks, so its centre is a mean and needn't be a level. Weight in a distant band can pull a mark far out, and the centre too.", "Densities of states are of both spins, and are converged to about 5%, except beside narrow peaks and in dips. Those at the Fermi level are averaged over about 0.1 eV, so beside a steep edge they take in its tail.", "The rest of the states lies in shells that aren't named, such as most elements' outer s, or in no orbital, as between the atoms. Most metals' empty p shells aren't projected on, so their neighbours' counts and shares take in part of that weight.", "These states are calculated without spin–orbit coupling, which would split Ta 5d."], "values": {"filled_shells": {"Ta 5d": {"electrons_per_atom": 4.1, "centre_eV": -2.37, "lower_mark_eV": -6.0, "upper_mark_eV": -0.5}, "Ga 4s": {"electrons_per_atom": 1.0, "centre_eV": -7.52, "lower_mark_eV": -9.7, "upper_mark_eV": -3.7}, "Ga 4p": {"electrons_per_atom": 2.5, "centre_eV": -3.37, "lower_mark_eV": -7.2, "upper_mark_eV": -1.3}, "As 4s": {"electrons_per_atom": 1.4, "centre_eV": -12.72, "lower_mark_eV": -13.4, "upper_mark_eV": -8.5}, "As 4p": {"electrons_per_atom": 3.5, "centre_eV": -5.02, "lower_mark_eV": -6.7, "upper_mark_eV": -2.5}}, "states_at_the_fermi_level_per_eV_per_atom": 0.57, "mean_states_per_eV_per_atom_in_ranges_from_the_fermi_level": {"−1.5 to 0 eV": 0.67, "−0.3 to 0 eV": 0.62, "0 to 0.3 eV": 0.43, "0 to 1.5 eV": 0.45}, "shares_at_the_fermi_level_percent": {"Ta 5d": 85, "Ga 4p": 6, "As 4p": 2, "Ga 4s": 1, "As 4s": 1, "the rest": 6}, "states_at_the_fermi_level_per_eV_per_atom_of_its_element": {"Ta 5d": 0.77, "Ga 4s": 0.013, "Ga 4p": 0.14, "As 4s": 0.023, "As 4p": 0.078}}, "structure": {"cell": {"a": 5.137, "b": 14.23, "c": 14.434}, "sites": [["Ta", "8g", 0.2505, 0, 0], ["Ta", "16m", 0, 0.1012, 0.3257], ["Ta", "16m", 0, 0.1783, 0.1008], ["Ga", "8f", 0.25, 0.25, 0.25], ["Ga", "8i", 0, 0, 0.1663], ["As", "8h", 0, 0.3342, 0]], "relaxed_in": "r²SCAN", "starting_structure": "a calculated one, made by putting other elements into a structure from the Materials Project or the Crystallography Open Database and relaxing it with the learned potential PET-OMat"}, "ground_state": {"method": "r²SCAN", "program": "our DFT code", "energy_above_hull_meV_per_atom": 17, "magnetic_order": "none"}, "notes_on_the_results": {"notes": ["Within 1.5 eV of the Fermi level the density of states, per eV and atom and averaged over about 0.1 eV, is highest (1.10) at −1.45 eV. Within 1.5 eV of the Fermi level it is lowest (0.34) at +0.35 eV."]}, "run_times": {"this_property": ["Our DFT code, r²SCAN single point with density of states (16 atoms, 8×8×8 k-mesh, 14×14×14 k-mesh for the density of states): 1.7 min on 16 vCPUs (AMD EPYC)."]}}